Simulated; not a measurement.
{"title": "Selective deposition: binding and first reactions of EtOH [ethanol] on amorphous WO₃ with 4.1 OH per nm² (a model of tungsten's native oxide)", "notation": "A star marks what is bound to the surface.", "series": [{"series": "Selective deposition: EtOH [ethanol] on each surface", "what_changes": "the surface"}, {"series": "Selective deposition: each inhibitor on amorphous WO₃ with 4.1 OH per nm² (a model of tungsten's native oxide)", "what_changes": "the inhibitor"}], "method": {"slab": "The slab is a free film of fixed area, which a learned potential quenched from the melt, gave three split water molecules on top, and annealed. r²SCAN+rVV10 then relaxed it, and found no lower form in three anneals of 2 ps from 700 K. Its lower part is held, and its back is bare. For this record DFT relaxed all but the 41 held atoms of the slab's 105 (W₂₄H₆O₇₅), in a periodic cell of 13.00 by 13.00 Å at 120° (1.46 nm²) that is 30 Å high.", "dft": "Plane-wave PAW DFT, with a cutoff of 540 eV (around which the plane waves fade out), the Γ point alone, Gaussian smearing of 0.01 eV and a dipole correction. Each gas is one molecule in a box, at the same cutoff. Structures were converged on r²SCAN+rVV10's own forces, to 0.03 eV/Å unless a doubt says otherwise, by our optimiser, in which a learned potential only chooses the next point. Each energy is then a single point with a search for lower electronic states, magnetic ones included. The values in HSE06-D3(BJ), optB88-vdW, rev-vdW-DF2 and ωB97M-V are such single points on r²SCAN+rVV10's structures, and not those methods' own minima or saddles.", "search_for_poses": "Poses of the whole molecule were proposed by the learned potential PET-MAD-S 1.6.0 and another learned potential, from 240 starts and by brief heating. DFT relaxed 6 of the lowest. The bound state is the lowest that stayed whole, of those and of the reactions' own starts, and a lower one may exist.", "search_for_reactions": "The sorts of reaction were chosen by rule, from the molecule's groups and the face's sites. Each was searched with the potential PET-MAD (PET-MAD-S 1.6, learned from r²SCAN without spin), with D3(BJ) added, from many docked starts at a few sites of each kind and from the lowest poses, by climbing from half-made bonds and by driving them. A second search with a learned potential proposed further paths. DFT followed the likeliest paths of the likeliest sorts, going by their tops and by how firmly their products are held. A product is its own path's, and a lower one may lie at another site. A saddle has a negative curvature in DFT, and was followed down on both sides. No barrier was searched for between the gas, the bound state and a path's own start. A lower path, or another reaction altogether, may exist.", "warnings": "The optimiser's points go through the program's interface for dynamics, which can warn of a trajectory's energy whenever the search jumps to an unrelated structure. A real change of electronic state at a given structure shows against its single point, and is then listed as a doubt.", "states": "All of these are r²SCAN+rVV10's, unless a key names another method. An atom's number is its place in the cell, and a bonded neighbour is any atom within about 1.3 times the sum of the covalent radii, which at a saddle can be a mere contact. Energies count from the surface before the step, with any arriving gas far away. An imaginary wavenumber is from DFT's curvature along a direction that the optimiser's model gave, so its size is a lower limit. A slab's gap and edges are those of the whole thin slab at its k-points, surface states and underside included, so they aren't the material's own. Where a molecule has no bound empty level, its LUMO is a state of its box. The dipole is the whole cell's, and is positive where its positive end is on top. Lists of vibrations hold the other atoms still, and so can give a smaller imaginary one. Positions are those of the molecule and the atoms that hold it, with the vacuum along +z."}, "known_errors": ["This method's transition states missed our check against measurements: r²SCAN+rVV10 put 18 of 19, mostly of small molecules on silicon and metals, lower against the gas than experiments do, and was off by 0.38 eV on average (76% of their mean size, or 3.7 decades in a rate at 250 °C), and rev-vdW-DF2 by 0.30 eV (59%). A second check judged r²SCAN+rVV10's mean errors by pass marks that we fixed beforehand. Its measurements are mostly of small molecules, and its desorptions mostly of weakly bound ones, near 200 K. The 55 free-energy barriers to desorption from metals were 22% off, mostly too high, which passes, but is no better than guessing one value for all (rev-vdW-DF2 was 30% off, mostly too low, and misses). Without Au and Ag r²SCAN+rVV10's error is 32%, which would miss. The 31 on bare oxides and graphite were 18% off, which passes (rev-vdW-DF2 was 29% off, and misses). The 20 prefactors of desorption were 1.5 decades off, mostly too high, which only just passes, but is no better than guessing one value for all. The 16 free-energy barriers to a first reaction on metals were 26% off, mostly too low, which misses (rev-vdW-DF2 was 26% off, mostly too low, and misses). The 14 free-energy barriers to a layer's decomposition on metals were 51% off, mostly too high, which misses, and is no better than guessing one value for all (rev-vdW-DF2 was 50% off, and misses). The worst was four times too high, in a perfect layer that left its fragments no free site, and 3 more layers gave no value. The 10 chances that a precursor reacts at a collision were 4.2 decades off, too high in 8, which misses, and is no better than guessing one value for all (rev-vdW-DF2 was 4.0 decades off, too high in 8, and misses). About half of those references are our estimates from the dose that saturates a face, whereas the calculation is for its best site. The 12 chances that H₂ or CH₄ reacts at a collision with a metal were 1.6 decades off, too high in 12, which passes (rev-vdW-DF2 was 1.0 decades off, too high in 10, and passes). The 43 full layers' densities were 27% off, which misses. On metals the outcome was right for 42 of 43 molecules that react on heating, and 18 of 27 that leave whole, which misses. Another 5 of its slowest cases hadn't ended. No rate was checked for a precursor of Mo, Ru or Hf, on a native oxide, or for any precursor on a layer.", "In r²SCAN+rVV10, 39 bound states moved by 0.02 eV on average (1% of the binding), and by 0.2 eV at most. The tops of 34 fastest reactions moved by 0.11 eV (11% of the barrier): four were lower by 0.1 to 0.5 eV, and three were higher, the worst by 0.8 and 1.2 eV. Once a slower reaction's top fell by 0.5 eV, which made it the fastest. Both searches share their potentials and their rules for sites, so they can miss the same path.", "Outside the rates, energies are electronic ones, extrapolated to no smearing, with no zero-point, thermal or entropy terms and no spin–orbit coupling. They hold for this slab and coverage, and the slab's size wasn't varied for this case.", "The face is one ideal slab, without steps, defects or impurities other than any that its description names, and it carries one such molecule in each cell.", "These are calculated steps on ideal slabs, and no forecast of whether or where a film grows, even where the methods agree. A rule that we built on such steps called 22 of 50 published cases of selective deposition rightly (44%), where always saying “no selectivity” gets 25."], "doubts": ["This is one patch of 1.5 nm² of one glass, whose sites differ from each other and from other patches'. All of its W is W(VI), where a real native oxide has lower oxides and the metal beneath it, which can take or give electrons.", "Some of these results are doubtful; see the notes after them."], "binding": {"value": {"quantity": "adsorption energy, which is negative where it binds. With its sign turned it's the barrier to desorption, if none lies in the way of adsorption", "eV": {"r²SCAN+rVV10": -1.01, "HSE06-D3(BJ)": -0.87, "optB88-vdW": -1.01, "rev-vdW-DF2": -0.89, "ωB97M-V": -0.88}, "agreement": "The slab's 5 methods with dispersion agree on the sign, and span 0.14 eV, or 14% of r²SCAN+rVV10's value."}, "relaxed_poses_above_the_lowest_in_r²SCAN+rVV10_eV": "0.00, 0.01, 0.02, 0.03, 0.07, 0.21. These are the relaxations' own energies, before any search for a lower magnetic state.", "held_by": "1 bond between its O and the face's W and 1 hydrogen bond between its H and the face's O", "shortest_distances_Å": {"its O to the face's W": 2.21, "its H to the face's O": 1.6}, "its_most_stretched_bond": "O–H, by 3%", "states": {"the surface alone": {"bonded_neighbours_Å": {"W29": "O74 1.69, O63 1.78, O26 1.82, O18 1.84", "O52": "W45 1.69"}, "bader_charges_e": {"W29": 2.98, "O52": -0.83}, "gap_eV": {"r²SCAN+rVV10": 2.83, "HSE06-D3(BJ)": 3.83}, "band_edges_from_the_vacuum_eV": {"r²SCAN+rVV10": {"highest_filled": -8.19, "lowest_empty": -5.36}, "HSE06-D3(BJ)": {"highest_filled": -8.97, "lowest_empty": -5.14}}, "dipole_e_Å": 0.36}, "the free molecule": {"bonded_neighbours_Å": {"O108": "H114 0.96, C107 1.43", "H114": "O108 0.96"}, "bader_charges_e": {"O108": -1.11, "H114": 0.56}, "homo_lumo_gap_eV": {"r²SCAN+rVV10": 6.35, "HSE06-D3(BJ)": 6.97}}, "the bound molecule": {"bonded_neighbours_Å": {"W29": "O74 1.70, O63 1.82, O26 1.85, O18 1.86, O108 2.21", "O52": "W45 1.72", "O108": "H114 0.99, C107 1.45, W29 2.21", "H114": "O108 0.99"}, "bader_charges_e": {"W29": 3.03, "O52": -0.92, "O108": -1.19, "H114": 0.65, "sum over the atoms from the gas": 0.09}, "gap_eV": {"r²SCAN+rVV10": 2.83, "HSE06-D3(BJ)": 3.84}, "dipole_e_Å": 0.8}}, "vibrations": {"method": "r²SCAN+rVV10, harmonic, with imaginary wavenumbers written as negative", "moving_atoms": "C2H6O2", "zero_point_energy_less_the_reactants_eV": 0.08, "wavenumbers_per_cm": [3204, 3134, 3110, 3103, 3046, 3031, 1495, 1488, 1480, 1456, 1403, 1384, 1309, 1149, 1106, 1032, 937, 871, 823, 789, 435, 412, 286, 264, 254, 228, 164, 124, 102, 62]}, "positions_Å": "O18 -6.15 10.62 16.09; O26 -3.81 10.79 14.42; W29 -4.53 9.76 15.78; W45 -6.88 5.40 15.43; O52 -6.91 6.88 16.30; O63 -4.59 8.15 14.92; O74 -3.27 9.96 16.91; C106 -3.60 6.87 17.86; C107 -4.52 7.91 18.45; O108 -5.35 8.56 17.45; H109 -2.90 7.31 17.16; H110 -4.15 6.07 17.37; H111 -3.02 6.41 18.67; H112 -5.20 7.48 19.18; H113 -3.96 8.72 18.92; H114 -6.02 7.92 17.11"}, "notes_on_the_binding": ["HSE06-D3(BJ)'s values are less sure, since the program warned of the surface alone and the bound molecule (dispersion reference change)."], "reactions": [{"sort": "condensation of its O–H with the face's O–H group", "equation": "OH* + EtOH → OEt* + H₂O", "reacting_bonds": {"where_the_path's_search_began": "in place of an OH bonded to one W, with the molecule's hydrogen going straight to the OH", "bonds_to_form": ["H114–O100", "W45–O108"], "bonds_to_break": ["O108–H114"], "bonds_free_to_break_or_stay": ["W45–O100"]}, "outcome": "One saddle was found on the path.", "values": [{"quantity": "barrier, from the bound molecule to the highest saddle", "eV": {"r²SCAN+rVV10": 1.41, "HSE06-D3(BJ)": 1.4, "optB88-vdW": 1.4, "rev-vdW-DF2": 1.37, "ωB97M-V": 1.41}, "agreement": "The slab's 5 methods with dispersion span 0.04 eV, or 3% of r²SCAN+rVV10's value."}, {"quantity": "energy of the highest saddle, from the reactants apart", "eV": {"r²SCAN+rVV10": 0.4, "HSE06-D3(BJ)": 0.53, "optB88-vdW": 0.39, "rev-vdW-DF2": 0.49, "ωB97M-V": 0.53}, "agreement": "The slab's 5 methods with dispersion agree on the sign, and span 0.14 eV, or 35% of r²SCAN+rVV10's value."}, {"quantity": "energy of the path's last minimum, from the reactants apart. It lies near or above the products apart, and no barrier between the two is known", "eV": {"r²SCAN+rVV10": -0.07, "HSE06-D3(BJ)": 0.18, "optB88-vdW": -0.11, "rev-vdW-DF2": 0.02, "ωB97M-V": 0.01}, "agreement": "The slab's 5 methods with dispersion disagree on the sign, and span 0.29 eV, about a value near zero."}, {"quantity": "reaction energy with the by-product in the gas, from the reactants apart", "eV": {"r²SCAN+rVV10": -0.17, "HSE06-D3(BJ)": -0.2, "optB88-vdW": -0.24, "rev-vdW-DF2": -0.17, "ωB97M-V": -0.18}, "agreement": "The slab's 5 methods with dispersion agree on the sign, and span 0.07 eV, or 41% of r²SCAN+rVV10's value."}], "notes": ["HSE06-D3(BJ)'s values are less sure, since the program warned of the surface before the step, the path's start, the saddle, the path's end and the surface after the step (dispersion reference change)."], "states": [{"state": "the path's start", "is": "a minimum", "energy_eV": -0.83, "lengths_Å": {"H114–O100": 3.47, "W45–O108": 4.97, "O108–H114": 0.97, "W45–O100": 1.86}, "bonded_neighbours_Å": {"W45": "O52 1.69, O100 1.86, O96 1.87, O12 1.97, O35 2.02, O31 2.28", "O100": "H101 0.98, W45 1.86", "O108": "H114 0.97, C107 1.44", "H114": "O108 0.97"}, "bader_charges_e": {"W45": 3.08, "O100": -1.13, "O108": -1.15, "H114": 0.61, "sum over the atoms from the gas": 0.07}, "gap_eV": {"r²SCAN+rVV10": 2.7, "HSE06-D3(BJ)": 3.76}, "dipole_e_Å": 0.7}, {"state": "the saddle", "is": "a saddle", "energy_eV": 0.4, "lengths_Å": {"H114–O100": 1.2, "W45–O108": 2.09, "O108–H114": 1.18, "W45–O100": 2.09}, "angles_deg": {"O108–H114–O100": 133, "W45–O100–H114": 82, "H114–O108–W45": 82, "O100–W45–O108": 63}, "imaginary_wavenumber_per_cm": 808, "bonded_neighbours_Å": {"W45": "O52 1.69, O96 1.95, O12 2.01, O35 2.07, O100 2.09, O108 2.09, O31 2.19", "O100": "H101 0.97, H114 1.20, W45 2.09", "O108": "H114 1.18, C107 1.44, W45 2.09", "H114": "O108 1.18, O100 1.20"}, "bader_charges_e": {"W45": 3.07, "O100": -1.16, "O108": -1.15, "H114": 0.64}, "gap_eV": {"r²SCAN+rVV10": 2.56, "HSE06-D3(BJ)": 3.61}, "dipole_e_Å": 0.64}, {"state": "the path's end", "is": "a minimum", "energy_eV": -0.07, "lengths_Å": {"H114–O100": 0.98, "W45–O108": 1.85, "O108–H114": 2.55, "W45–O100": 2.37}, "bonded_neighbours_Å": {"W45": "O52 1.70, O108 1.85, O96 1.93, O12 2.04, O31 2.16, O35 2.23, O100 2.37", "O100": "H101 0.97, H114 0.98, W45 2.37", "O108": "C107 1.43, W45 1.85", "H114": "O100 0.98"}, "bader_charges_e": {"W45": 3.07, "O100": -1.17, "O108": -1.08, "H114": 0.64}, "gap_eV": {"r²SCAN+rVV10": 2.64, "HSE06-D3(BJ)": 3.61}, "dipole_e_Å": 0.76}, {"state": "the surface after the step", "is": "a minimum", "lengths_Å": {"W45–O108": 1.84}, "bonded_neighbours_Å": {"W45": "O52 1.70, O108 1.84, O96 1.88, O12 1.95, O35 2.06, O31 2.22", "O108": "C107 1.43, W45 1.84"}, "bader_charges_e": {"W45": 3.08, "O108": -1.07}, "gap_eV": {"r²SCAN+rVV10": 2.8, "HSE06-D3(BJ)": 3.79}, "band_edges_from_the_vacuum_eV": {"r²SCAN+rVV10": {"highest_filled": -7.72, "lowest_empty": -4.92}, "HSE06-D3(BJ)": {"highest_filled": -8.5, "lowest_empty": -4.71}}, "dipole_e_Å": 0.71}, {"state": "the leaving gas", "is": "a molecule of H₂O", "lengths_Å": {"H114–O100": 0.96}, "bonded_neighbours_Å": {"O100": "H101 0.96, H114 0.96", "H114": "O100 0.96"}, "bader_charges_e": {"O100": -1.13, "H114": 0.57}, "homo_lumo_gap_eV": {"r²SCAN+rVV10": 7.22, "HSE06-D3(BJ)": 7.97}}], "vibrations_at_its_top": {"method": "r²SCAN+rVV10, harmonic, with imaginary wavenumbers written as negative", "moving_atoms": "C2H8O3", "zero_point_energy_less_the_reactants_eV": -0.02, "wavenumbers_per_cm": [3812, 3647, 3151, 3121, 3104, 3049, 3030, 1879, 1498, 1482, 1479, 1416, 1398, 1368, 1305, 1165, 1104, 1049, 939, 915, 806, 770, 681, 625, 558, 513, 440, 416, 392, 290, 258, 236, 202, 191, 170, 138, 95, 56, -811]}, "positions_Å": {"the saddle": "O12 4.40 4.55 16.26; O31 6.24 3.46 14.62; O35 4.78 5.79 14.27; W45 6.17 5.35 15.74; O52 5.93 6.81 16.56; O96 7.27 5.93 14.24; O100 6.45 4.03 17.34; H101 6.27 3.09 17.15; C106 8.39 6.53 18.59; C107 8.87 6.25 17.18; O108 8.10 5.21 16.55; H109 8.47 5.64 19.21; H110 7.36 6.88 18.59; H111 9.01 7.32 19.02; H112 8.82 7.14 16.56; H113 9.90 5.89 17.19; H114 7.59 4.40 17.23", "the surface after the step": "O12 4.47 4.68 16.17; O31 6.13 3.48 14.47; O35 4.63 5.83 14.05; W45 6.10 5.47 15.44; O52 6.02 6.97 16.23; O96 7.22 5.88 13.99; C106 7.71 4.01 18.86; C107 7.91 5.10 17.83; O108 7.31 4.70 16.59; H109 8.17 3.08 18.52; H110 6.65 3.83 19.04; H111 8.18 4.31 19.80; H112 7.44 6.05 18.13; H113 8.97 5.27 17.63"}}, {"sort": "scission of its O–H bond", "equation": "EtOH → OEt* + H*, by O–H scission", "reacting_bonds": {"where_the_path's_search_began": "with the molecule's H brought to an O atom bonded to two W, and its O to a W atom bonded to four O, across the bond between those", "bonds_to_form": ["H114–O63", "O108–W29"], "bonds_to_break": ["O108–H114"], "bonds_free_to_break_or_stay": ["O63–W29"]}, "outcome": "One saddle was found on the path.", "values": [{"quantity": "barrier, from the bound molecule to the highest saddle", "eV": {"r²SCAN+rVV10": 1.17, "HSE06-D3(BJ)": 1.17, "optB88-vdW": 1.14, "rev-vdW-DF2": 1.11, "ωB97M-V": 1.24}, "agreement": "The slab's 5 methods with dispersion span 0.13 eV, or 11% of r²SCAN+rVV10's value."}, {"quantity": "energy of the highest saddle, from the reactants apart", "eV": {"r²SCAN+rVV10": 0.16, "HSE06-D3(BJ)": 0.3, "optB88-vdW": 0.13, "rev-vdW-DF2": 0.22, "ωB97M-V": 0.36}, "agreement": "The slab's 5 methods with dispersion agree on the sign, and span 0.23 eV, or 144% of r²SCAN+rVV10's value."}, {"quantity": "reaction energy with all the products on the surface, from the reactants apart", "eV": {"r²SCAN+rVV10": -0.66, "HSE06-D3(BJ)": -0.58, "optB88-vdW": -0.7, "rev-vdW-DF2": -0.58, "ωB97M-V": -0.55}, "agreement": "The slab's 5 methods with dispersion agree on the sign, and span 0.15 eV, or 23% of r²SCAN+rVV10's value."}], "notes": ["HSE06-D3(BJ)'s values are less sure, since the program warned of the surface before the step, the path's start, the saddle and the path's end (dispersion reference change)."], "states": [{"state": "the saddle", "is": "a saddle", "energy_eV": 0.16, "lengths_Å": {"H114–O63": 1.2, "O108–W29": 2.03, "O108–H114": 1.22, "O63–W29": 2.04}, "angles_deg": {"O108–H114–O63": 133, "W29–O63–H114": 81, "H114–O108–W29": 80, "O63–W29–O108": 66}, "imaginary_wavenumber_per_cm": 1134, "bonded_neighbours_Å": {"W29": "O74 1.70, O18 1.81, O26 1.84, O108 2.03, O63 2.04", "O63": "H114 1.20, W29 2.04, W69 2.04", "O108": "H114 1.22, C107 1.44, W29 2.03", "H114": "O63 1.20, O108 1.22"}, "bader_charges_e": {"W29": 3.01, "O63": -1.23, "O108": -1.15, "H114": 0.63, "sum over the atoms from the gas": 0.13}, "gap_eV": {"r²SCAN+rVV10": 2.8, "HSE06-D3(BJ)": 3.8}, "dipole_e_Å": 0.76}, {"state": "the path's end", "is": "a minimum", "energy_eV": -0.66, "lengths_Å": {"H114–O63": 0.98, "O108–W29": 1.85, "O108–H114": 2.79, "O63–W29": 2.35}, "bonded_neighbours_Å": {"W29": "O74 1.70, O26 1.82, O18 1.83, O108 1.85, O63 2.35", "O63": "H114 0.98, W69 2.04, W29 2.35", "O108": "C107 1.44, W29 1.85", "H114": "O63 0.98"}, "bader_charges_e": {"W29": 3.02, "O63": -1.23, "O108": -1.08, "H114": 0.62, "sum over the atoms from the gas": 0.19}, "gap_eV": {"r²SCAN+rVV10": 2.84, "HSE06-D3(BJ)": 3.84}, "dipole_e_Å": 0.84}]}], "rates": {"about": "Rates are by transition-state theory, from each named method's energies on r²SCAN+rVV10's structures, with a value for each temperature. The spread is the range of the methods' logarithms. rev-vdW-DF2 and optB88-vdW are close kin, so their agreement shows little. Gases are ideal, with their translation, rigid rotation, symmetry number and spin. Calculated vibrations are r²SCAN+rVV10's harmonic ones, of the whole molecule and of the surface's light atoms that it engages. A small imaginary one counts as real, and any under 50 cm⁻¹ is raised to that. Estimated vibrations come from a rule of ours, which turns a gas's rigid motions into soft vibrations and is fitted to calculated ones, so their prefactors are only typical ones. On 919 calculated states, most of them outside that fit, it misses the free energy's thermal part by 12% on average (about 13-fold in a rate at 280 °C), and by far more with bulky ligands, so it's shifted to match a like calculated state where there is one. Every site is taken to cover 0.2 nm², to match the calculated one, to ignore its neighbours and to trap each molecule that strikes it while it's empty. Desorption follows from that by detailed balance. “At once” marks a constant over kT/h, about 10¹³ s⁻¹, where this theory fails and no spread is given. A reaction's rate is how fast an unreacted site is converted for good, if that were its only reaction. A product can fall back until its by-product leaves, or until a further step uses it up, which is assumed to take a second. Only the time that a site spends unreacted is counted, so a rate can exceed that step's. The rate includes the wait for a molecule, so it can't exceed the collisions, and methods that all reach that limit may still differ on the barrier. Tunnelling, other conformers and a weakly bound molecule's free gliding are left out, so the spread isn't the whole error. These are single steps on an ideal face, and not rates of growth.", "celsius": [150, 250, 350, 450], "gas_pressure_Pa": 10, "log10_collisions_with_a_site_per_second": [4.6, 4.5, 4.5, 4.5], "the_whole_molecule": {"vibrations": "calculated", "entropy_of_adsorption_J_per_mol_K_at_250_C_and_1_bar": -183, "desorption": {"log10_prefactor_per_second_at_250_C": 17.9, "arrhenius_activation_energy_eV_at_250_C": {"r²SCAN+rVV10": 0.9, "rev-vdW-DF2": 0.78, "optB88-vdW": 0.89, "HSE06-D3(BJ)": 0.75, "ωB97M-V": 0.77}, "log10_rate_constant_per_second": {"r²SCAN+rVV10": [7.2, 9.2, 10.6, 11.6], "rev-vdW-DF2": [8.6, 10.4, 11.6, 12.4], "optB88-vdW": [7.2, 9.3, 10.7, 11.6], "HSE06-D3(BJ)": [8.9, 10.6, 11.8, 12.6], "ωB97M-V": [8.7, 10.5, 11.7, 12.5], "spread": [1.7, 1.4, 1.2, 1.0]}}, "log10_share_of_sites_taken_if_it_did_not_react": {"r²SCAN+rVV10": [-2.6, -4.7, -6.1, -7.1], "rev-vdW-DF2": [-4.1, -5.9, -7.1, -8.0], "optB88-vdW": [-2.7, -4.8, -6.2, -7.2], "HSE06-D3(BJ)": [-4.3, -6.1, -7.3, -8.1], "ωB97M-V": [-4.2, -6.0, -7.2, -8.0], "spread": [1.7, 1.4, 1.2, 1.0]}}, "reactions": [{"equation": "OH* + EtOH → OEt* + H₂O", "vibrations": "calculated", "over_its_transition_state_from_the_bound_molecule": {"log10_prefactor_per_second_at_250_C": 13.1, "arrhenius_activation_energy_eV_at_250_C": {"r²SCAN+rVV10": 1.33, "rev-vdW-DF2": 1.3, "optB88-vdW": 1.32, "HSE06-D3(BJ)": 1.32, "ωB97M-V": 1.33}, "log10_rate_constant_per_second": {"r²SCAN+rVV10": [-2.8, 0.2, 2.3, 3.8], "rev-vdW-DF2": [-2.4, 0.6, 2.6, 4.0], "optB88-vdW": [-2.7, 0.3, 2.4, 3.9], "HSE06-D3(BJ)": [-2.7, 0.3, 2.4, 3.9], "ωB97M-V": [-2.8, 0.2, 2.3, 3.8], "spread": [0.4, 0.4, 0.3, 0.2]}}, "log10_reverse_rate_constant_per_second": {"r²SCAN+rVV10": [8.1, 9.0, 9.5, 10.0], "rev-vdW-DF2": [8.2, 9.0, 9.6, 10.0], "optB88-vdW": [7.7, 8.6, 9.3, 9.7], "HSE06-D3(BJ)": [9.5, 10.1, 10.5, 10.8], "ωB97M-V": [7.6, 8.5, 9.2, 9.6], "spread": [1.9, 1.6, 1.3, 1.2]}, "log10_chance_that_a_colliding_molecule_reacts_before_it_leaves": {"r²SCAN+rVV10": [-10.0, -9.0, -8.3, -7.8], "rev-vdW-DF2": [-11.0, -9.8, -9.0, -8.4], "optB88-vdW": [-9.9, -8.9, -8.3, -7.8], "HSE06-D3(BJ)": [-11.6, -10.3, -9.4, -8.7], "ωB97M-V": [-11.5, -10.3, -9.4, -8.7], "spread": [1.7, 1.4, 1.1, 0.9]}, "log10_rate_per_site_per_second_if_it_were_the_only_reaction": {"r²SCAN+rVV10": [-5.4, -4.5, -3.8, -3.3], "rev-vdW-DF2": [-6.4, -5.3, -4.5, -3.9], "optB88-vdW": [-5.3, -4.4, -3.8, -3.3], "HSE06-D3(BJ)": [-7.0, -5.8, -4.9, -4.3], "ωB97M-V": [-7.0, -5.7, -4.9, -4.3], "spread": [1.7, 1.4, 1.1, 1.0]}}, {"equation": "EtOH → OEt* + H*, by O–H scission", "note": "By r²SCAN+rVV10 at 150 °C its product mostly falls back, so its rate rests on the assumed further step, and would be higher if that is quicker.", "vibrations": "calculated and estimated", "over_its_transition_state_from_the_bound_molecule": {"log10_prefactor_per_second_at_250_C": 13.5, "arrhenius_activation_energy_eV_at_250_C": {"r²SCAN+rVV10": 1.06, "rev-vdW-DF2": 0.99, "optB88-vdW": 1.02, "HSE06-D3(BJ)": 1.05, "ωB97M-V": 1.12}, "log10_rate_constant_per_second": {"r²SCAN+rVV10": [0.9, 3.3, 5.0, 6.2], "rev-vdW-DF2": [1.7, 4.0, 5.5, 6.6], "optB88-vdW": [1.4, 3.7, 5.3, 6.4], "HSE06-D3(BJ)": [1.0, 3.4, 5.0, 6.2], "ωB97M-V": [0.2, 2.7, 4.5, 5.7], "spread": [1.5, 1.3, 1.0, 0.9]}}, "log10_reverse_rate_constant_per_second": {"r²SCAN+rVV10": [3.6, 5.5, 6.8, 7.7], "rev-vdW-DF2": [3.9, 5.7, 6.9, 7.8], "optB88-vdW": [3.6, 5.4, 6.7, 7.6], "HSE06-D3(BJ)": [3.0, 5.0, 6.3, 7.3], "ωB97M-V": [2.7, 4.7, 6.1, 7.1], "spread": [1.2, 1.0, 0.8, 0.7]}, "log10_rate_of_first_reaching_its_product_per_site_per_second": {"r²SCAN+rVV10": [-1.7, -1.4, -1.1, -1.0], "rev-vdW-DF2": [-2.3, -1.9, -1.6, -1.3], "optB88-vdW": [-1.3, -1.1, -0.9, -0.7], "HSE06-D3(BJ)": [-3.3, -2.7, -2.2, -1.9], "ωB97M-V": [-4.0, -3.2, -2.7, -2.3], "spread": [2.7, 2.1, 1.8, 1.6]}, "log10_rate_per_site_per_second_if_it_were_the_only_reaction": {"r²SCAN+rVV10": [-5.3, -6.8, -7.9, -8.6], "rev-vdW-DF2": [-6.2, -7.6, -8.5, -9.2], "optB88-vdW": [-4.8, -6.5, -7.6, -8.4], "HSE06-D3(BJ)": [-6.2, -7.6, -8.5, -9.2], "ωB97M-V": [-6.7, -8.0, -8.8, -9.4], "spread": [1.9, 1.5, 1.2, 1.0]}}]}, "notes_on_the_results": {"doubts": ["D3's coefficients for W switch near these structures, by a step of about 0.12 eV for each such atom, so HSE06-D3(BJ)'s values are less sure."]}, "run_times": ["placing of the adsorbate's starts, by geometry alone: 4 s on 4 vCPUs (Intel Xeon).", "relaxations with a learned potential, and not DFT, 2 runs (114 atoms): 2 to 41 s each on one shared H100.", "anneals by molecular dynamics, and relaxations with a learned potential, and not DFT, 3 runs (111 to 114 atoms): 12 to 24 s each on one shared H100.", "search for poses with the learned potential PET-MAD-S 1.6.0 and D3 (114 atoms): 1,195 s on 16 vCPUs (AMD EPYC).", "r²SCAN+rVV10 relaxation, with the learned potential PET-MAD choosing the steps, 12 runs (105 to 114 atoms): 40 to 403 s each on 16 vCPUs (AMD EPYC, Intel Xeon).", "r²SCAN+rVV10 single point, with a search for lower electronic states, 13 runs (105 to 114 atoms): 77 to 814 s each on 16 vCPUs (AMD EPYC, Intel Xeon).", "r²SCAN+rVV10 relaxation of a molecule in the DFT code, with the learned potential PET-MAD choosing the steps, 2 runs (3 to 9 atoms): 14 to 25 s each on 8 vCPUs (AMD EPYC).", "r²SCAN+rVV10 single point of a molecule in the DFT code, with a search for lower electronic states, 2 runs (3 to 9 atoms): 14 to 20 s each on 8 vCPUs (AMD EPYC).", "search for the step's paths with the learned potential PET-MAD and D3(BJ), 2 runs (114 atoms): 3,105 to 3,130 s each on 32 vCPUs (Intel Xeon).", "first guesses at the step's saddles with the learned potential PET-MAD and D3(BJ), 2 runs (114 atoms): 280 to 344 s each on 16 vCPUs (AMD EPYC).", "searches for saddles and their ends with a learned potential, and not DFT, 6 runs (114 atoms): 35 to 366 s each on one shared H100.", "turning groups about their bonds, with no energies, 2 runs: 2 s each on 4 vCPUs (AMD EPYC).", "checks of the proposed structures with the learned potential PET-MAD and D3(BJ), 2 runs (114 atoms): 397 to 452 s each on 8 vCPUs (AMD EPYC, Intel Xeon).", "r²SCAN+rVV10 search for saddles and their ends in the DFT code, with the learned potential PET-MAD choosing the steps, 2 runs (114 atoms): 2,285 to 2,734 s each on 32 vCPUs (AMD EPYC, Intel Xeon).", "rev-vdW-DF2 single point of a molecule in the DFT code, with a search for lower electronic states, 2 runs (3 to 9 atoms): 15 to 42 s each on 8 vCPUs (AMD EPYC, Intel Xeon).", "optB88-vdW single point of a molecule in the DFT code, with a search for lower electronic states, 2 runs (3 to 9 atoms): 16 to 40 s each on 8 vCPUs (AMD EPYC, Intel Xeon).", "HSE06-D3(BJ) single point of a molecule in the DFT code, with a search for lower electronic states, 2 runs (3 to 9 atoms): 18 to 42 s each on 8 vCPUs (AMD EPYC, Intel Xeon).", "ωB97M-V single point of a molecule in the DFT code, with a search for lower electronic states, 2 runs (3 to 9 atoms): 54 to 100 s each on 8 vCPUs (AMD EPYC, Intel Xeon).", "rev-vdW-DF2 single point, with a search for lower electronic states, 2 runs (105 to 114 atoms): 42 to 134 s each on 16 vCPUs (AMD EPYC, Intel Xeon).", "optB88-vdW single point, with a search for lower electronic states, 2 runs (105 to 114 atoms): 69 to 137 s each on 16 vCPUs (Intel Xeon).", "HSE06-D3(BJ) single point, with a search for lower electronic states (105 atoms): 18 s on one H200.", "ωB97M-V single point, with a search for lower electronic states (105 atoms): 41 s on one H200.", "rev-vdW-DF2 single points on 3 structures in the DFT code, with a search for lower electronic states (114 atoms): 390 s on 16 vCPUs (Intel Xeon).", "optB88-vdW single points on 3 structures in the DFT code, with a search for lower electronic states (114 atoms): 146 s on 16 vCPUs (AMD EPYC).", "HSE06-D3(BJ) single points on 3 structures in the DFT code, with a search for lower electronic states (114 atoms): 3,494 s on 16 vCPUs (Intel Xeon).", "ωB97M-V single points on 3 structures in the DFT code, with a search for lower electronic states (114 atoms): 188 s on one H100.", "rev-vdW-DF2 single points on 4 structures in the DFT code, with a search for lower electronic states (114 atoms): 295 s on 16 vCPUs (AMD EPYC).", "optB88-vdW single points on 4 structures in the DFT code, with a search for lower electronic states (114 atoms): 196 s on 16 vCPUs (AMD EPYC).", "HSE06-D3(BJ) single points on 4 structures in the DFT code, with a search for lower electronic states (114 atoms): 80 s on one H100.", "ωB97M-V single points on 4 structures in the DFT code, with a search for lower electronic states (114 atoms): 18,869 s on 16 vCPUs (Intel Xeon).", "r²SCAN+rVV10 force constants by finite differences in the DFT code, 14 runs (105 to 114 atoms): 138 to 1,349 s each on 16 vCPUs (AMD EPYC, Intel Xeon).", "r²SCAN+rVV10 force constants by finite differences in the DFT code, 2 runs (3 to 9 atoms): 43 to 192 s each on 8 vCPUs (AMD EPYC).", "HSE06-D3(BJ) single point, with a search for lower electronic states (114 atoms): 783 s on 16 vCPUs (Intel Xeon).", "ωB97M-V single point, with a search for lower electronic states (114 atoms): 2,087 s on 16 vCPUs (AMD EPYC)."]}